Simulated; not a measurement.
{"formula": "Pb5PoS4", "space_group": "Immm", "property": "relaxed structure and formation energy", "method": {"name": "r²SCAN+rVV10", "program": "dft", "known_error": "On compounds with a large volume per atom in our tests, it missed measured formation enthalpies by 0.06 eV per atom and volumes by 1.7% on average."}, "notes": ["A learned potential took the relaxation's first steps, and DFT finished it. No distortion of lower symmetry was looked for, except any that an order of spins or orbitals brings, so the crystal may be unstable against one.", "The hull is built from a list of measured and predicted phases of these elements, in the same method. Most of those were relaxed by a learned potential and then loosely by DFT, which in a few left the potential's cell as it was.", "Without spin–orbit coupling, which lowers free atoms of Tl, Pb, Bi and Po, the cohesive energy is too high.", "The density takes Po's mass number as 209.", "A label such as Pb1 counts that element's sites, in the structure's order.", "Our list of phases has no other structure of this formula, so none was compared.", "Nearly all the compounds of Po from which the hull is built are copies of like elements' compounds, so a missing competing phase is likelier than usual.", "Polonium has no stable isotope, so this crystal is radioactive.", "Without spin–orbit coupling, the gap in r²SCAN+rVV10 of a compound of Pb, Bi or Po can be far wider than the real one, as it is in PbTe and Bi₂Te₃."], "caution": "Some of these results are doubtful; see the notes after them.", "values": {"formation_energy_eV_per_atom": -0.55, "energy_above_hull_meV_per_atom": 53, "cohesive_energy_eV_per_atom": 3.58, "band_gap_eV": 0.07, "gap_is_direct": true, "least_direct_gap_eV": 0.07, "density_g_per_cm3": 8.07, "volume_Å3_per_atom": 28.26, "magnetic_order": "none", "formation_energy_with_spin_orbit_eV_per_atom": -0.437, "band_gap_with_spin_orbit_eV": 0.0, "states_at_fermi_level_with_spin_orbit_per_eV_per_atom": null, "dimensions_of_bonding": 3, "is_polar": false, "nearest_neighbours_Å": {"Pb–S": 2.92, "Pb–Po": 3.07}, "neighbours": {"Pb1": "4 S at 3.05 Å and 2 Po at 3.07 Å", "Pb2": "6 S (2 at 2.96, 2 at 3.00 and 2 at 3.08 Å) [PbS₆ octahedron]", "Pb3": "4 S (2 at 2.92 and 2 at 3.08 Å) and 2 Po at 3.25 Å", "Po": "6 Pb (2 at 3.07 and 4 at 3.25 Å) [octahedron, angles 83 to 97°]", "S1": "6 Pb (2 at 2.96, 2 at 3.05 and 2 at 3.08 Å)", "S2": "6 Pb (2 at 2.92, 2 at 3.00 and 2 at 3.08 Å)"}, "lowest_mixture_of_other_formulas": [{"formula": "PbS", "space_group": "Fm-3m", "share_of_atoms": 0.8, "formation_energy_eV_per_atom": -0.671, "structure_is_from": "the Materials Project"}, {"formula": "PbPo", "space_group": "Fm-3m", "share_of_atoms": 0.2, "formation_energy_eV_per_atom": -0.334}], "energy_above_that_mixture_meV_per_atom": 53}, "structure": {"cell": {"a": 4.287, "b": 6.137, "c": 21.485}, "sites": [["Pb", "2a", 0, 0, 0], ["Pb", "4i", 0, 0, 0.1964], ["Pb", "4i", 0, 0, 0.3864], ["Po", "2d", 0.5, 0, 0.5], ["S", "4j", 0.5, 0, 0.1011], ["S", "4j", 0.5, 0, 0.2938]], "relaxed_in": "r²SCAN+rVV10", "before_relaxation": {"source": "a guess, made by putting other elements into another crystal's structure, with its cell estimated from like compounds, by learned potentials and a fit to DFT's volumes", "space_group": "Immm", "cell": {"a": 4.315, "b": 6.164, "c": 21.671}, "sites": [["Pb", "2a", 0, 0, 0], ["Pb", "4i", 0, 0, 0.1964], ["Pb", "4i", 0, 0, 0.3849], ["Po", "2d", 0.5, 0, 0.5], ["S", "4j", 0.5, 0, 0.1013], ["S", "4j", 0.5, 0, 0.2939]]}}, "notes_on_the_results": {"notes": ["The values with spin–orbit coupling rest on a further run, with no atom moved. All the others leave it out. In our tests on four compounds of Pb, formation energies lay 0.12 eV per atom below measured enthalpies on average without the coupling, and 0.03 below with it. Its states at the Fermi level have no value with spin–orbit coupling, since the mesh of k-points doesn't resolve so few.", "With a gap as narrow as this crystal's, r²SCAN+rVV10 can put the wrong valley lowest, as it does in Ge.", "Through its 4 S, Pb1 shares edges with 4 Pb, and corners with 12 Pb (Pb–S–Pb 94 to 178°). Through its 6 S, Pb2 shares edges with 12 Pb, and corners with 6 Pb (Pb–S–Pb 172 to 179°). Through its 4 S, Pb3 shares edges with 5 Pb, and corners with 10 Pb (Pb–S–Pb 94 to 179°). That count leaves out Po.", "The formation energy is relative to fcc Pb, simple cubic Po and orthorhombic S₈.", "The relaxed crystal is itself among the listed phases, one built by analogy with a form of Pb₅TeS₄.", "No moments survive from a start with parallel spins.", "The band gap is direct, at the zone-boundary point k = (0.5, 0.5, 0). The conduction bands are as low at the zone-boundary point k = (0, 0.5, 0.5), to within 0.01 eV. Here k is in the reciprocal axes of the conventional cell.", "With spin–orbit coupling it has no gap, as the valence and conduction bands touch."]}, "run_times": {"relaxation_and_ground_state": ["The learned potential PET-MAD, first guess at the structure, which DFT may not use (10 atoms): 8 s on 4 vCPUs (AMD EPYC).", "r²SCAN+rVV10 single point, 2 runs (10 atoms): 21 s (40 k-points) and 45 s (36 k-points, spin-polarised) on 4 vCPUs (Intel Xeon).", "r²SCAN+rVV10 relaxation, 2 runs (10 atoms): 32 s (200 k-points, 3 steps) and 1.9 min (60 k-points, 13 steps) on 16 vCPUs (Intel Xeon).", "r²SCAN+rVV10 single point with band energies (10 atoms, 80 k-points, bands at 92 k-points): 18 s on 16 vCPUs (Intel Xeon).", "r²SCAN+rVV10 single point with band energies, 3 runs (10 atoms, 80 k-points): from 32 s (bands at 17 k-points) to 40 s (bands at 36 k-points) on 4 vCPUs (Intel Xeon), summing to 1.8 min.", "r²SCAN+rVV10+SOC single point with band energies (10 atoms, 40 k-points, bands at 9 k-points): 36 s on 16 vCPUs (Intel Xeon).", "r²SCAN+rVV10+SOC single point with density of states (10 atoms, 100 k-points, 800-point k-mesh for the density of states): 4.9 min on 16 vCPUs (Intel Xeon).", "Together these used 2.4 vCPU-hours."]}}